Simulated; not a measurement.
{"formula": "La4PtS7", "space_group": "C2/m", "property": "plasma frequency and Fermi velocity", "method": {"name": "r²SCAN", "program": "The DFT code and BoltzTraP2 26.3.1", "known_error": "In our tests on 28 metals, its plasma frequencies missed the measured ones by 13% in the median and were mostly too high, most of all in the magnets Fe and FeSn, at 1.7 and 2.6 times the measured."}, "notes": ["BoltzTraP2 interpolated the bands from 518 irreducible k-points. The sums over the Fermi surface are at 300 K, without spin–orbit coupling. The plasma frequency is Drude's, unscreened. All electrons are taken to have one mean free path λ, which isn't calculated. Correlations that make electrons heavier are left out."], "caution": "Some of these results are doubtful; see the notes after them.", "structure": {"cell": {"a": 15.488, "b": 4.698, "c": 10.883, "beta": 130.85}, "sites": [["La", "4i", 0.2773, 0, 0.6727], ["La", "4i", 0.4112, 0, 0.2196], ["Pt", "2a", 0, 0, 0], ["S", "2b", 0, 0.5, 0], ["S", "4i", 0.0683, 0, 0.2669], ["S", "4i", 0.2198, 0, 0.8638], ["S", "4i", 0.3632, 0, 0.447]], "relaxed_in": "r²SCAN", "starting_structure": "a calculated one from the Open Quantum Materials Database"}, "values": {"plasma_frequency_eV": 2.13, "rms_fermi_velocity_1e5_m_per_s": 4.56, "resistivity_times_mean_free_path_1e-16_ohm_m2": 63.4, "lowest_plasma_frequency_eV": 0.14, "highest_plasma_frequency_eV": 3.69, "resistivity_times_mean_free_path_along_best_axis_1e-16_ohm_m2": 21.5, "resistivity_times_mean_free_path_along_worst_axis_1e-16_ohm_m2": null}, "ground_state": {"method": "r²SCAN", "program": "dft", "energy_above_hull_meV_per_atom": 113, "magnetic_order": "none"}, "notes_on_the_results": {"notes": ["The plasma frequency is 3.69 eV along b, 0.23 at 11° from c and 0.14 at 11° from the normal to the bc plane, with a root mean square of 2.13. On their own k-mesh, these sums have 0.21 states per eV and atom at the Fermi level.", "The resistivity times λ is 21.5 × 10⁻¹⁶ Ω m² along b, 1700 at 9° from c and 5000 at 9° from the normal to the bc plane, with a harmonic mean of 63.4. A product of over 999 isn't given as a value, since it is only rough, and the k-mesh's noise can make it far too low.", "A plasma frequency under 0.2 eV may be mostly the k-mesh's noise.", "Its free electrons move almost only along one direction. Such a metal often opens a gap by a Peierls distortion, which needs a larger cell or less symmetry than the relaxation allows."]}, "run_times": {"this_property": ["r²SCAN single point with band energies, 5 runs (12 atoms, 160 k-points): from 15 s (bands at 320 k-points) to 30 s (bands at 518 k-points) on 16 vCPUs (AMD EPYC), summing to 1.9 min.", "BoltzTraP2, band interpolation and Boltzmann transport, 3 runs (12 atoms, 3 bands): from 2 s (85 irreducible k-points) to 3 s (518 irreducible k-points) on 4 vCPUs (Intel Xeon), summing to 7 s.", "Together these used 30 vCPU-minutes."]}}